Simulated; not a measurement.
{"formula": "ScNi4Ga", "space_group": "F-43m", "property": "relaxed structure and formation energy", "method": {"name": "r²SCAN", "program": "dft", "known_error": "On alloys and other crystals with few anions or none in our tests, it missed measured formation enthalpies by 0.05 eV per atom and volumes by 1.5% on average. Its competing phases and elements may have used any of our builds. Put on one zero, their energies agreed within 0.13 meV per atom in nine of ten, but about one magnetic run in fifty ended in another state."}, "notes": ["A learned potential took the relaxation's first steps, and DFT finished it. No distortion of lower symmetry was looked for, except any that an order of spins or orbitals brings, so the crystal may be unstable against one.", "The hull is built from a list of measured and predicted phases of these elements, in the same method. Most of those were relaxed by a learned potential and then loosely by DFT, which in a few left the potential's cell as it was.", "In our tests the cohesive energies of 22 transition metals missed by 0.4 eV per atom on average, and a compound carries its elements' errors in proportion.", "The states at the Fermi level are averaged over about 0.1 eV.", "The formation energy is relative to hcp Sc (ferromagnetic in r²SCAN, unlike the real metal; the moments lower that metal by about 40 meV per Sc atom), ferromagnetic fcc Ni and α-Ga."], "structure": {"cell": {"a": 6.702}, "sites": [["Sc", "4a", 0, 0, 0], ["Ni", "16e", 0.6242, 0.6242, 0.6242], ["Ga", "4c", 0.25, 0.25, 0.25]], "relaxed_in": "r²SCAN", "before_relaxation": {"source": "a calculated one from the Alexandria database", "space_group": "F-43m", "cell": {"a": 6.777}, "sites": [["Sc", "4a", 0, 0, 0], ["Ni", "16e", 0.6243, 0.6243, 0.6243], ["Ga", "4c", 0.25, 0.25, 0.25]]}}, "values": {"formation_energy_eV_per_atom": -0.415, "energy_above_hull_meV_per_atom": 19, "cohesive_energy_eV_per_atom": 4.66, "band_gap_eV": 0.0, "states_at_fermi_level_per_eV_per_atom": 0.74, "unenhanced_sommerfeld_coefficient_mJ_per_K2_per_mol_of_atoms": 1.73, "density_g_per_cm3": 7.71, "volume_Å3_per_atom": 12.54, "magnetic_order": "none", "dimensions_of_bonding": 3, "is_polar": false, "nearest_neighbours_Å": {"Ni–Ni": 2.35, "Ni–Ga": 2.78, "Sc–Ni": 2.78}, "neighbours": {"Sc": "12 Ni at 2.78 Å and 4 Ga at 2.90 Å", "Ni": "6 Ni (3 at 2.35 and 3 at 2.39 Å), 3 Ga at 2.78 Å and 3 Sc at 2.78 Å [icosahedron]", "Ga": "12 Ni at 2.78 Å and 4 Sc at 2.90 Å"}, "lowest_mixture_of_other_formulas": [{"formula": "Sc6Ni16Ga7", "space_group": "Fm-3m", "share_of_atoms": 0.42, "formation_energy_eV_per_atom": -0.554, "structure_is_by_analogy": true}, {"formula": "ScNi3", "space_group": "R-3m", "share_of_atoms": 0.319, "formation_energy_eV_per_atom": -0.401, "structure_is_by_analogy": true}, {"formula": "Ni3Ga", "space_group": "Pm-3m", "share_of_atoms": 0.261, "formation_energy_eV_per_atom": -0.278, "structure_is_from": "the Materials Project"}], "energy_above_that_mixture_meV_per_atom": 19}, "notes_on_the_results": {"notes": ["Another structure of this formula, one built by analogy with a form of CeNi₄Ga, in space group Cmmm, lies 19 meV per atom below the crystal. That structure has a formation energy of −0.434 eV per atom and 13.0 Å³ per atom, and is listed with 6 atoms in its primitive cell. On its own mesh of k-points, that structure's gap is zero in r²SCAN.", "The relaxed crystal is itself among the listed phases, one built by analogy with a form of ScNi₄In.", "No lower state came from starting with parallel or opposed spins."]}, "run_times": {"relaxation_and_ground_state": ["The learned potential PET-OMat, first guess at the structure, which DFT may not use (6 atoms): 6 s on 4 vCPUs (AMD EPYC).", "r²SCAN single point, 12 runs: from 5 s (6 atoms, 432 k-points, light settings) to 33 s (12 atoms, 216 k-points, spin-polarised, light settings) on 4 vCPUs (AMD EPYC), summing to 2.8 min.", "r²SCAN relaxation (6 atoms, 8×8×8 k-mesh, 5 steps): 10 s on 4 vCPUs (AMD EPYC).", "r²SCAN single point with band energies (6 atoms, 9×9×9 k-mesh, bands at 108 k-points): 12 s on 4 vCPUs (AMD EPYC).", "Together these used 13 vCPU-minutes."]}}